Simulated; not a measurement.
{"fragment": "CH2CHCHC", "formula": "C4H4", "face": "IrAl(110)", "about": "Part of a network of reactions for the thermal atomic layer deposition of IrAl on itself. The slab was cut from the crystal at rev-vdW-DF2's lattice (a = 3.006 Å), and is 6.5 Å thick, with its lowest 50% of atoms held and Al and Ir outermost. In rev-vdW-DF2 it had the lowest surface energy, by only 1 to 3%, of 8 endings of 5 low-index faces that aren't polar, each in its smallest cell, at chemical potentials midway between those of the film's equilibria with its two neighbouring solids. In rev-vdW-DF2's tests of this slab with Cl, CO and an adatom, a finer k-mesh than the energies' moved an energy of adsorption by up to 0.04 eV (2.2%), a wider cell (where the site was the same) by 0.02 eV (1.0%), and more held layers by 0.08 eV (4.1%), where the percentages are of those energies' mean size.", "method": "Plane-wave PAW DFT. rev-vdW-DF2 made the structures and vibrations, from starts that learned potentials proposed, and r²SCAN+rVV10, optB88-vdW and RPBE are single points on those structures. optB88-vdW is close kin to rev-vdW-DF2, so their agreement shows little, and RPBE has no dispersion, so it binds large fragments too weakly. A star marks what is adsorbed. Each fragment is alone in its cell on a clean face, where a film that grows is crowded and rough. Energies are electronic, with no zero-point energy unless they say so. The slab is Al32Ir32, with its lowest 32 atoms held, in a cell of 1.02 nm² by 25 Å, with a dipole correction. Its k-mesh is 2×2 shifted for structures and 3×3 for energies, which are extrapolated from a Gaussian smearing of 0.2 eV. Each energy had a search for lower electronic states. rev-vdW-DF2's also tested for a magnet, and the other methods have spin only where it found one. Free molecules and solids were relaxed in rev-vdW-DF2 too, in cells and meshes of their own, and each method has one cutoff for them and the slab. Atoms count as bonded within 1.22 times the sum of their covalent radii plus 0.1 Å, and hollows of different stacking aren't told apart. Wavenumbers are with the slab held still, so by the reduced mass the stretch of a bond to one of its atoms is too low, by up to about half where that atom is much the lighter.", "search": "The learned potential PET-MAD relaxed 112 starts, which were made by docking it at random sites. It then tried 64 changes to the lowest. Another learned potential relaxed 144 more starts. DFT relaxed 5 of the proposed structures.", "known_errors": ["Against 9 binding energies of H, O and small molecules on Ru, Rh and Ir, derived from measurements, the mean absolute error was 0.33 eV (29% of the mean size) in rev-vdW-DF2, 0.49 (43%) in r²SCAN+rVV10, 0.33 (29%) in optB88-vdW and 0.29 (25%) in RPBE. In rev-vdW-DF2, all of them were too strong. RPBE's error is mostly that of NH₃ and two alkanes, which it binds too weakly or not at all. In rev-vdW-DF2, 7 differences between them of over 0.2 eV (0.61 on average) were 25% off, and 100% had the right sign. So rev-vdW-DF2 missed our pass mark (0.2 eV and 25%, with differences under 50% off and 85% right in sign). Trends between faces are barely tested. No measured case had a halogen, a precursor or a large ligand, or was on Mo or a compound.", "A random 75 early fragments were searched again, about three times as hard and from another seed. In rev-vdW-DF2 that found a state over 0.1 eV lower (3% of a mean formation energy) in 6 of them, by at most 0.8 eV. The larger ones among them had had about 50 to 65 starts on PET-MAD, where later ones have 112."], "first_starts_that_became_something_else_on_PET-MAD": {"CH2CHCCH*": 1}, "formation_energy_eV": {"reaction": "4 CH4(g) → CH2CHCHC* + 6 H2(g)", "rev-vdW-DF2": 4.2, "r²SCAN+rVV10": 4.55, "optB88-vdW": 4.33, "RPBE": 5.58, "range": "1.38 eV, 30% of their mean size (0.35 eV without RPBE)", "signs": "agree"}, "in_rev-vdW-DF2": {"bonded": "C to 1 Al and 2 Ir; C to 1 Al; C to 1 Ir (×2)", "bonds_to_the_slab_Å": {"C1–Ir(s)": [2.04, 2.13], "C1–Al(s)": [2.08], "C2–Al(s)": [2.16], "C4–Ir(s)": [2.33], "C6–Ir(s)": [2.2]}, "own_bonds_Å": {"C1–C2": 1.39, "C2–H3": 1.1, "C2–C4": 1.5, "C4–H5": 1.1, "C4–C6": 1.43, "C6–H7": 1.09, "C6–H8": 1.09}, "bader_charge_e": -0.93, "bader_charges_e": {"C1": -0.59, "C2": -0.24, "H3": 0.06, "C4": -0.16, "H5": 0.01, "C6": -0.1, "H7": 0.04, "H8": 0.04}, "work_function_eV": {"clean": 5.22, "with_it": 4.71}, "d_band_centre_of_the_bonded_atoms_when_clean_eV": -1.69, "largest_move_of_a_slab_atom_Å": 0.35, "wavenumbers_cm-1": "140 199 257 314 410 444 476 552 590 739 787 892 925 968 1092 1155 1201 1284 1359 1430 2921 2985 3020 3105", "poses_and_their_eV_above_it_on_the_structures_mesh": [["C to 1 Al and 2 Ir; C to 1 Al; C to 1 Ir (×2)", 0.0], ["C to 2 Al and 1 Ir; C to 1 Al; C to 1 Ir (×2)", 0.33], ["C to 1 Al and 1 Ir; C to 1 Al; C to 1 Ir (×2)", 0.41], ["C to 1 Al and 2 Ir; C to 1 Al; C to 1 Ir", 0.47], ["C to 2 Ir; C to 1 Ir", 0.48]], "structure_Å": "C1 0.00 0.00 1.14; C2 0.93 -0.76 1.85; H3 1.75 -0.26 2.37; C4 0.98 -2.25 1.85; H5 0.03 -2.75 2.08; C6 2.18 -2.99 2.13; H7 2.07 -3.97 2.60; H8 3.06 -2.43 2.46; Al(s) 1.38 -0.65 -0.26; Ir(s) 0.17 1.73 -0.09; Ir(s) -1.45 -0.56 -0.18; Ir(s) 2.01 -3.10 -0.06"}, "run_times": ["a search for a fragment's poses with the learned potential PET-MAD (72 atoms): 606 s on 16 vCPUs (Intel Xeon).", "relaxations with a learned potential, and not DFT (72 atoms): 17 s on one shared H100.", "rev-vdW-DF2 relaxation of a slab, 6 runs (64 to 72 atoms): 18 to 139 s each on 16 vCPUs (AMD EPYC).", "rev-vdW-DF2 single point on a slab, with a search for lower electronic states, 3 runs (64 to 72 atoms): 13 to 175 s each on 16 vCPUs (AMD EPYC).", "r²SCAN+rVV10 single point on a slab, with a search for lower electronic states, 2 runs (64 to 72 atoms): 79 to 103 s each on 16 vCPUs (AMD EPYC).", "optB88-vdW single point on a slab, with a search for lower electronic states, 2 runs (64 to 72 atoms): 30 to 41 s each on 16 vCPUs (AMD EPYC).", "RPBE single point on a slab, with a search for lower electronic states, 2 runs (64 to 72 atoms): 19 to 26 s each on 16 vCPUs (AMD EPYC).", "rev-vdW-DF2 force constants of an adsorbate by finite differences in the DFT code, 2 runs (72 atoms): 215 to 532 s each on 16 vCPUs (AMD EPYC)."]}